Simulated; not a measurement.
{"formula": "K2GaCl4F", "space_group": "P4/mmm", "property": "relaxed structure and formation energy", "method": {"name": "r²SCAN+rVV10", "program": "dft"}, "notes": ["A learned potential took the relaxation's first steps, and DFT finished it. No distortion of lower symmetry was looked for, except any that an order of spins or orbitals brings, so the crystal may be unstable against one.", "The hull is built from a list of measured and predicted phases of these elements, in the same method. Most of those were relaxed by a learned potential and then loosely by DFT, which in a few left the potential's cell as it was.", "The formation energy is relative to bcc K, α-Ga, Cl₂ molecules and F₂ molecules.", "Our list of phases has no other structure of this formula, so none was compared.", "The gap of a halide in r²SCAN+rVV10 is typically 25 to 35% too narrow, by our tests."], "values": {"formation_energy_eV_per_atom": -2.143, "energy_above_hull_meV_per_atom": 10, "cohesive_energy_eV_per_atom": 3.52, "band_gap_eV": 3.88, "gap_is_direct": false, "least_direct_gap_eV": 4.01, "density_g_per_cm3": 2.61, "volume_Å3_per_atom": 24.58, "magnetic_order": "none", "dimensions_of_bonding": 3, "is_polar": false, "nearest_neighbours_Å": {"Ga–F": 1.98, "Ga–Cl": 2.34, "K–Cl": 3.19}, "neighbours": {"K": "8 Cl at 3.19 Å [KCl₈ cube]", "Ga": "2 F at 1.98 Å (180° apart) and 4 Cl at 2.34 Å [GaF₂Cl₄ octahedron]", "Cl": "1 Ga at 2.34 Å and 4 K at 3.19 Å", "F": "2 Ga at 1.98 Å (180° apart)"}, "shortest_distances_of_other_pairs_Å": {"K–F": 3.52, "K–K": 3.96, "Ga–Ga": 3.96}, "lowest_mixture_of_other_formulas": [{"formula": "KGaCl4", "space_group": "P2_1/c", "share_of_atoms": 0.6, "formation_energy_eV_per_atom": -1.789, "structure_is_from": "the Materials Project"}, {"formula": "KCl", "space_group": "Fm-3m", "share_of_atoms": 0.2, "formation_energy_eV_per_atom": -2.288, "structure_is_from": "the Materials Project"}, {"formula": "K2GaF5", "space_group": "C2/m", "share_of_atoms": 0.2, "formation_energy_eV_per_atom": -3.109, "structure_is_by_analogy": true}], "energy_above_that_mixture_meV_per_atom": 10}, "structure": {"cell": {"a": 7.043, "c": 3.965}, "sites": [["K", "2e", 0, 0.5, 0.5], ["Ga", "1a", 0, 0, 0], ["Cl", "4j", 0.2347, 0.2347, 0], ["F", "1b", 0, 0, 0.5]], "relaxed_in": "r²SCAN+rVV10", "before_relaxation": {"source": "a calculated one, made by putting other elements into a structure from the Materials Project or the Crystallography Open Database and relaxing it with the learned potential PET-OMat", "space_group": "P4/mmm", "cell": {"a": 7.233, "c": 4.094}, "sites": [["K", "2e", 0, 0.5, 0.5], ["Ga", "1a", 0, 0, 0], ["Cl", "4j", 0.2308, 0.2308, 0], ["F", "1b", 0, 0, 0.5]]}}, "notes_on_the_results": {"notes": ["Through its 4 Cl and 2 F, Ga shares corners with 2 Ga (Ga–F–Ga 180°). That count leaves out K.", "No moments survive from a start with parallel spins.", "The band gap is indirect, from Z to Γ. The least direct gap lies at Γ."], "on_the_method": {"known_error": "On compounds with a large volume per atom in our tests, it missed measured formation enthalpies by 0.06 eV per atom and volumes by 1.7% on average. Its competing phases and elements may have used any of our builds. Put on one zero, their energies agreed within 0.13 meV per atom in nine of ten, but about one magnetic run in fifty ended in another state."}}, "run_times": {"relaxation_and_ground_state": ["r²SCAN+rVV10 single point, 2 runs (8 atoms): 8 s (48 k-points, spin-polarised) and 16 s (192 k-points) on 4 vCPUs (Intel Xeon).", "r²SCAN+rVV10 relaxation (8 atoms, 48 k-points, 5 steps): 18 s on 4 vCPUs (Intel Xeon).", "r²SCAN+rVV10 single point with band energies, 2 runs (8 atoms, 48 k-points): 10 s (bands at 12 k-points) and 17 s (bands at 53 k-points) on 4 vCPUs (Intel Xeon).", "Together these used 4.6 vCPU-minutes."]}}